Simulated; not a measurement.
{"formula": "La4InGe2", "space_group": "I-42d", "property": "relaxed structure and formation energy", "method": {"name": "r²SCAN", "program": "dft", "known_error": "On alloys and other crystals with few anions or none in our tests, it missed measured formation enthalpies by 0.05 eV per atom and volumes by 1.5% on average. Its competing phases and elements may have used any of our builds. Put on one zero, their energies agreed within 0.13 meV per atom in nine of ten, but about one magnetic run in fifty ended in another state."}, "notes": ["A learned potential took the relaxation's first steps, and DFT finished it. No distortion of lower symmetry was looked for, except any that an order of spins or orbitals brings, so the crystal may be unstable against one.", "The hull is built from a list of measured and predicted phases of these elements, in the same method. Most of those were relaxed by a learned potential and then loosely by DFT, which in a few left the potential's cell as it was.", "The states at the Fermi level are averaged over about 0.1 eV.", "The formation energy is relative to double hcp La, tetragonal In and diamond Ge.", "Our list of phases has no other structure of this formula, so none was compared."], "structure": {"cell": {"a": 9.505, "c": 9.551}, "sites": [["La", "16e", 0.0713, 0.1747, 0.314], ["In", "4a", 0, 0, 0], ["Ge", "8d", 0.3724, 0.25, 0.125]], "relaxed_in": "r²SCAN", "before_relaxation": {"source": "a calculated one from the Alexandria database", "space_group": "I-42d", "cell": {"a": 9.481, "c": 9.52}, "sites": [["La", "16e", 0.0733, 0.1725, 0.3137], ["In", "4a", 0, 0, 0], ["Ge", "8d", 0.3705, 0.25, 0.125]]}}, "values": {"formation_energy_eV_per_atom": -0.776, "energy_above_hull_meV_per_atom": 72, "cohesive_energy_eV_per_atom": 4.47, "band_gap_eV": 0.0, "states_at_fermi_level_per_eV_per_atom": 0.99, "unenhanced_sommerfeld_coefficient_mJ_per_K2_per_mol_of_atoms": 2.33, "density_g_per_cm3": 6.28, "volume_Å3_per_atom": 30.82, "magnetic_order": "none", "dimensions_of_bonding": 3, "is_polar": false, "nearest_neighbours_Å": {"La–Ge": 3.1, "La–In": 3.22}, "neighbours": {"La": "4 Ge at 3.10 to 3.46 Å, 2 In at 3.22 and 3.49 Å and 3 La (2 at 3.59 and 1 at 3.88 Å)", "In": "8 La (4 at 3.22 and 4 at 3.49 Å)", "Ge": "8 La at 3.10 to 3.46 Å"}, "lowest_mixture_of_other_formulas": [{"formula": "La4Ge3", "space_group": "I-43d", "share_of_atoms": 0.667, "formation_energy_eV_per_atom": -0.974, "structure_is_by_analogy": true}, {"formula": "La5In3", "space_group": "I4/mcm", "share_of_atoms": 0.191, "formation_energy_eV_per_atom": -0.547, "structure_is_by_analogy": true}, {"formula": "LaIn", "space_group": "I4/mmm", "share_of_atoms": 0.143, "formation_energy_eV_per_atom": -0.66, "structure_is_from": "our own calculations"}], "energy_above_that_mixture_meV_per_atom": 72}, "notes_on_the_results": {"notes": ["No lower state came from starting with parallel or opposed spins. The first, coarse run had moments, which died in the relaxation."]}, "run_times": {"relaxation_and_ground_state": ["The learned potential PET-MAD, first guess at the structure, which DFT may not use (14 atoms): 16 s on 4 vCPUs (AMD EPYC).", "r²SCAN single point, 4 runs (14 atoms): from 32 s (128 k-points, light settings) to 97 s (6×6×6 k-mesh) on 4 vCPUs (Intel Xeon), summing to 3.9 min.", "r²SCAN single point, 10 runs (spin-polarised, light settings): from 24 s to 87 s (both of those: 14 atoms, 5×5×5 k-mesh) on 16 vCPUs (Intel Xeon), summing to 9.2 min.", "r²SCAN relaxation, 2 runs (14 atoms, 5×5×5 k-mesh, spin-polarised, 5 steps): 57 to 88 s each on 16 vCPUs (Intel Xeon).", "r²SCAN single point with band energies (14 atoms, 5×5×5 k-mesh, bands at 59 k-points): 25 s on 16 vCPUs (Intel Xeon).", "Together these used 3.5 vCPU-hours."]}}